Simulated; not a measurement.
{"formula": "V3Sn", "space_group": "Cmcm", "property": "magnetic moments under pressure", "method": {"name": "r²SCAN, from cells of slightly less and more volume with the shape and atoms relaxed, at 0 K", "program": "dft", "known_error": "In our tests of r²SCAN on three strongly magnetic metals, the net moment's fall with pressure was within 12% of the measured one in two of them, but three times too small in YFe₂, and in 29 crystals whose d ln m/d ln V was 1 or more, another meta-GGA found no magnetic order in half, and typically differed by a factor of two in the rest."}, "notes": ["The values leave out spin–orbit coupling.", "The remaining notes are on the crystal's structure and ground state.", "A real form can lie above another if it is made at high pressure or temperature. DFT can also misrank two forms, as r²SCAN puts rutile above anatase, and hcp Co above bcc.", "r²SCAN can give a metal moments that are too large, or that the real one lacks, and can choose the wrong order."], "caution": "The crystal's structure or ground state is in some doubt; see the notes after the results.", "values": {"log_moment_slope_with_log_volume": 6.26, "hydrostatic_bulk_modulus_GPa": 112}, "structure": {"cell": {"a": 5.894, "b": 9.433, "c": 4.455}, "sites": [["V", "4c", 0, 0.128, 0.25], ["V", "8g", 0.2377, 0.9139, 0.25], ["Sn", "4c", 0, 0.6633, 0.25]], "relaxed_in": "r²SCAN", "starting_structure": "a measured one from the Crystallography Open Database"}, "ground_state": {"method": "r²SCAN", "program": "dft", "energy_above_hull_meV_per_atom": 33, "magnetic_order": "antiferromagnetic"}, "notes_on_the_results": {"notes": ["With 2% less and more volume (steps of 0.02 in ln V), and the shape and atoms relaxed, in the same magnetic order, the pressure changes by +2.28 and −2.21 GPa, which is a bulk modulus of 112 GPa. Each 1% of volume changes a by 0.14%, b by 0.53% and c by 0.33%.", "The integral of the spin density's size, which is 0.62 μB per atom, changes by −13.71% when squeezed and by +11.33% when stretched, so d ln m/d ln V is 6.26.", "The remaining notes are on the crystal's structure and ground state.", "The crystal's relaxation began in space group P6_3/mmc with 8 atoms in the primitive cell, and didn't keep that symmetry.", "The crystal lies 33 meV per atom above another structure of this formula, a measured one (COD 1540204) in space group Pm-3n.", "Against the structure on which the magnetic orders were first compared, the lowest one's relaxation strains the crystal by up to 5.0% and shifts atoms by up to 0.22 Å."]}, "run_times": {"this_property": ["r²SCAN relaxation in a fixed cell, 8 runs (8 atoms, 756 k-points, spin-polarised): from 55 s (2 steps) to 2.7 min (4 steps) on 16 vCPUs (AMD EPYC), summing to 14 min."]}}